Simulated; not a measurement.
{"formula": "KNa2MnBr6", "space_group": "P1", "property": "refractive index and optical absorption", "method": {"name": "r²SCAN+U+rVV10 by independent particles, moved to HSE06's gap, without excitons, local fields, phonons or spin–orbit coupling", "program": "dft", "known_error": "We have no test on magnets, and in our tests on 54 other crystals with direct gaps over 1.2 eV, it missed the refractive index measured below the gap by 3% on average."}, "notes": ["HSE06 can hold up moments and open a false gap in a compound that is really a metal, as many with one d electron or a mixed valence are.", "The onsets share the error of HSE06's gap. We have no test on such magnets, and in our tests on 44 magnetic insulators of 3d metals HSE06 missed the measured gap by 0.7 eV on average.", "Coordinates of k are in the reciprocal axes of the conventional cell.", "The remaining notes are on the crystal's structure and ground state.", "In our tests on five chlorides and bromides, the gap in r²SCAN with a U was up to 1.5 eV too narrow.", "r²SCAN+U+rVV10 can choose the wrong magnetic order, or give one to a crystal that really has none."], "caution": "Some of these results are doubtful; see the notes after them.", "values": {"refractive_index_at_long_wavelengths": 1.98, "electronic_permittivity": 3.92, "refractive_index_at_589_nm": 1.72, "refractive_index_at_589_nm_by_polarisation": {"at 34° from b": 1.45, "at 53° from a": 1.71, "at 46° from a": 2.01}, "birefringence_at_long_wavelengths": 0.356, "birefringence_at_589_nm": 0.565, "abbe_number": null, "onset_of_direct_absorption_at_1_per_μm_eV": 1.17, "onset_above_band_gap_eV": 0.03, "onset_of_direct_absorption_at_10_per_μm_eV": 1.69, "direct_absorption_at_589_nm_per_μm": 9.8, "efficiency_of_an_ideal_solar_cell_0.5_μm_thick_by_direct_absorption_percent": 27.7}, "structure": {"cell": {"a": 7.148, "b": 7.139, "c": 7.626, "alpha": 65.97, "beta": 62.82, "gamma": 63.63}, "sites": [["K", "1a", 0, 0, 0], ["Na", "1a", 0.2809, 0.2874, 0.132], ["Na", "1a", 0.8202, 0.8195, 0.5735], ["Mn", "1a", 0.4816, 0.487, 0.5521], ["Br", "1a", 0.1049, 0.4436, 0.7813], ["Br", "1a", 0.2512, 0.8574, 0.3208], ["Br", "1a", 0.4393, 0.6708, 0.7919], ["Br", "1a", 0.5561, 0.2574, 0.3369], ["Br", "1a", 0.6576, 0.1127, 0.8037], ["Br", "1a", 0.8408, 0.5703, 0.3287]], "relaxed_in": "r²SCAN+U+rVV10 (U = 1.7 eV on Mn)", "starting_structure": "a calculated one from the Alexandria database"}, "ground_state": {"method": "r²SCAN+U+rVV10", "program": "dft", "energy_above_hull_meV_per_atom": 95, "magnetic_order": "ferromagnetic", "kind_of_order_is_decided_in_this_method": false}, "notes_on_the_results": {"notes": ["Every transition is moved up by 0.79 eV, which makes the least direct gap 1.17 eV, as in HSE06. The band gap in HSE06 is 1.14 eV, and without phonons nothing is absorbed between the two.", "The transition across r²SCAN+U+rVV10's least direct gap, at a point near k = (0.27, 0.36, 0.69), is forbidden or nearly so: its Kane energy 2|p|²/m is under 0.01 eV. The first transition at that point whose mean Kane energy is 1 eV or more lies 2.53 eV higher.", "The polarisations' onsets lie close together: their spread, from where one reaches 1 per μm to where all do, is 0.03 eV.", "Up to 8 eV, the mean ε₂, smoothed by 0.1 eV, has 5 peaks, of which the lowest in energy and the most prominent are 0.80 at 1.3 eV, 2.4 at 1.8 eV, 3.3 at 3.8 eV and 1.6 at 5.5 eV.", "Light of 589 nm lies above the direct gap, so the index there is the real part of a complex one, which we haven't tested and which can change fast with the wavelength. The mean index doesn't rise from 656 nm to 486, where it is 1.96 and 1.60, so it has no Abbe number.", "Sunlight (AM1.5G) offers 42.8 mA/cm² above the band gap of 1.14 eV, of which a film 500 nm thick on a mirror, with no reflection at its front, absorbs 35.6. With only the radiative loss of a perfect absorber with that gap, a film's efficiency would be 27.7%. That is as uncertain as the absorption near the edge.", "The shift exceeds the gap that it corrects, so the strength of the absorption near the edge is uncertain. Where that absorption is strong, the index is uncertain too, even at long wavelengths. In a magnet one shift for all transitions is crude, and those within an ion's own shell, which colour many such crystals, are missing.", "The remaining notes are on the crystal's structure and ground state.", "The magnetic order is undecided, since the lowest states are too close to rank with confidence."]}, "run_times": {"this_property": ["HSE06 single point with band energies (10 atoms, 3×3×3 k-mesh, bands at 12 k-points, spin-polarised): 60 s on 16 vCPUs (Intel Xeon).", "r²SCAN+U+rVV10 single point with independent-particle optics (10 atoms, 144 k-points, 102 bands, k·p interpolation between the k-points, spin-polarised): 2.8 min on 16 vCPUs (Intel Xeon).", "r²SCAN+U+rVV10 single point with independent-particle optics (10 atoms, 144 k-points, 1 k-point for the optics, 19 empty bands, spin-polarised): 2.2 min on 16 vCPUs (Intel Xeon).", "Together these used 95 vCPU-minutes."]}}